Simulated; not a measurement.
{"formula": "KYbGeSe4", "space_group": "P2_1", "property": "relaxed structure and formation energy", "method": {"name": "r²SCAN+rVV10", "program": "dft", "known_error": "On compounds with a large volume per atom in our tests, it missed measured formation enthalpies by 0.06 eV per atom and volumes by 1.7% on average. Its competing phases and elements may have used any of our builds. Put on one zero, their energies agreed within 0.13 meV per atom in nine of ten, but about one magnetic run in fifty ended in another state."}, "notes": ["The values with spin–orbit coupling rest on a further run, with no atom moved and the spins started along c. All the others leave it out.", "The hull is built from a list of measured and predicted phases of these elements, in the same method. Most of those were relaxed by a learned potential and then loosely by DFT, which in a few left the potential's cell as it was.", "A label such as Se1 counts that element's sites, in the structure's order.", "The formation energy is relative to bcc K, fcc Yb, diamond Ge and trigonal Se.", "Our list of phases has no other structure of this formula, so none was compared.", "r²SCAN binds trivalent Yb too weakly, by about 0.6 eV for each Yb atom beyond its usual error, and divalent YbCl₂ by 0.4, in our tests against measurement. It also puts Yb's filled 4f levels too high, which narrows the gap of a compound of divalent Yb or closes it.", "r²SCAN+rVV10 can give a metal moments that are too large, or that the real one lacks, and can choose the wrong order."], "caution": "Some of these results are doubtful; see the notes after them.", "values": {"formation_energy_eV_per_atom": -1.186, "energy_above_hull_meV_per_atom": 16, "cohesive_energy_eV_per_atom": 3.76, "band_gap_eV": 0.0, "states_at_fermi_level_per_eV_per_atom": 0.41, "unenhanced_sommerfeld_coefficient_mJ_per_K2_per_mol_of_atoms": 0.96, "density_g_per_cm3": 5.13, "volume_Å3_per_atom": 27.75, "magnetic_order": "antiferromagnetic", "kind_of_order_is_decided_in_this_method": true, "net_moment_μB_per_formula_unit": 0.0, "formation_energy_with_spin_orbit_eV_per_atom": -1.194, "band_gap_with_spin_orbit_eV": 0.0, "states_at_fermi_level_with_spin_orbit_per_eV_per_atom": 0.46, "dimensions_of_bonding": 3, "is_polar": true, "nearest_neighbours_Å": {"Ge–Se": 2.32, "Yb–Se": 2.9, "K–Se": 3.28}, "neighbours": {"K": "8 Se at 3.28 to 3.87 Å and 1 Ge at 3.84 Å [1 more Se at 4.32 Å]", "Yb": "7 Se at 2.90 to 3.02 Å", "Ge": "4 Se at 2.32 to 2.36 Å [GeSe₄ tetrahedron, angles 100 to 116°]", "Se1 and Se2": "1 Ge at 2.35 to 2.36 Å, 2 Yb at 2.92 to 3.02 Å and 2 K at 3.39 to 3.49 Å", "Se3": "1 Ge at 2.32 Å, 1 Yb at 2.90 Å and 3 K (1 at 3.32, 1 at 3.43 and 1 at 3.87 Å)", "Se4": "1 Ge at 2.34 Å, 2 Yb at 2.90 and 2.99 Å and 1 K at 3.28 Å"}, "shortest_distances_of_other_pairs_Å": {"Yb–Ge": 3.5}, "lowest_mixture_of_other_formulas": [{"formula": "K2Ge2Se5", "space_group": "P2_1/c", "share_of_atoms": 0.643, "formation_energy_eV_per_atom": -0.793, "structure_is_from": "the Materials Project"}, {"formula": "Yb3Se4", "space_group": "C2/m", "share_of_atoms": 0.333, "formation_energy_eV_per_atom": -2.077, "structure_is_by_analogy": true}, {"formula": "Se", "share_of_atoms": 0.024}], "energy_above_that_mixture_meV_per_atom": 16}, "structure": {"cell": {"a": 6.743, "b": 6.885, "c": 8.793, "beta": 107.86}, "sites": [["K", "2a", 0.246, 0, 0.0584], ["Yb", "2a", 0.2368, 0.9812, 0.5563], ["Ge", "2a", 0.2201, 0.5283, 0.3233], ["Se", "2a", -0.0105, 0.7487, 0.7083], ["Se", "2a", 0.0402, 0.2699, 0.7245], ["Se", "2a", 0.422, 0.5337, 0.1516], ["Se", "2a", 0.4406, 0.5913, 0.5818]], "relaxed_in": "r²SCAN+rVV10", "before_relaxation": {"source": "a guess, made by putting other elements into another crystal's structure, and relaxing or resizing it with learned potentials", "space_group": "P2_1", "cell": {"a": 6.91, "b": 6.326, "c": 9.437, "beta": 107.98}, "sites": [["K", "2a", 0.2251, 0, 0.0465], ["Yb", "2a", 0.2489, 0.9585, 0.5632], ["Ge", "2a", 0.232, 0.4884, 0.3356], ["Se", "2a", 0.0018, 0.7048, 0.7071], ["Se", "2a", 0.025, 0.2483, 0.7093], ["Se", "2a", 0.4124, 0.5, 0.1636], ["Se", "2a", 0.435, 0.5149, 0.5841]]}}, "notes_on_the_results": {"notes": ["DFT reaches this structure both by itself and after a learned potential has taken the relaxation's first steps. No distortion of lower symmetry was looked for, except any that an order of spins or orbitals brings, so the crystal may be unstable against one.", "The states at the Fermi level are averaged over about 0.1 eV. Its bands overlap so little that this average may be what gives it most of them, so they and the Sommerfeld coefficient are only rough.", "The crystal's relaxation moved far from the starting structure.", "Through its 7 Se, Yb shares edges with 2 Yb and 3 Ge, and corners with 2 Yb and 1 Ge. Through its 4 Se, Ge shares edges with 3 Yb, and a corner with 1 Yb. That count leaves out K.", "Any gap is under 0.05 eV, as the valence and conduction bands touch or nearly do.", "With an open 4f shell on Yb, the crystal may really have a gap: in our tests r²SCAN left none in NaYbS₂, to which HSE06 gave 2.2 eV."]}, "run_times": {"relaxation_and_ground_state": ["The learned potential PET-MAD, first guess at the structure, which DFT may not use (14 atoms): 10 s on 4 vCPUs (AMD EPYC).", "r²SCAN+rVV10 single point, 2 runs (14 atoms, 24 k-points, spin-polarised): 54 to 90 s each on 4 vCPUs (Intel Xeon).", "r²SCAN+rVV10 single point, 24 runs: from 16 s (14 atoms, 90 k-points, light settings) to 2.8 min (28 atoms, 120 k-points, spin-polarised) on 16 vCPUs, summing to 22 min.", "r²SCAN+rVV10 relaxation, 4 runs (14 atoms, spin-polarised): from 29 s (40 k-points, 2 steps) to 1.7 min (100 k-points, 8 steps) on 16 vCPUs (Intel Xeon), summing to 3.8 min.", "r²SCAN+rVV10 single point with band energies (28 atoms, 120 k-points, bands at 148 k-points, spin-polarised): 10 min on 16 vCPUs (Intel Xeon).", "r²SCAN+rVV10 single point with density of states (28 atoms, 36 k-points, 288-point k-mesh for the density of states, spin-polarised): 4.5 min on 16 vCPUs (Intel Xeon).", "r²SCAN+rVV10+SOC single point with density of states (28 atoms, 36 k-points, 288-point k-mesh for the density of states): 13 min on 16 vCPUs (Intel Xeon).", "Together these used 14 vCPU-hours."]}}